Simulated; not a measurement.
{"formula": "Ba3AsBr2", "space_group": "Immm", "property": "relaxed structure and formation energy", "method": {"name": "r²SCAN+rVV10", "program": "dft"}, "notes": ["A learned potential took the relaxation's first steps, and DFT finished it. No distortion of lower symmetry was looked for, except any that an order of spins or orbitals brings, so the crystal may be unstable against one.", "The hull is built from a list of measured and predicted phases of these elements, in the same method. Most of those were relaxed by a learned potential and then loosely by DFT, which in a few left the potential's cell as it was.", "The states at the Fermi level are averaged over about 0.1 eV.", "A label such as Ba1 counts that element's sites, in the structure's order.", "The formation energy is relative to bcc Ba, grey As and solid Br₂."], "values": {"formation_energy_eV_per_atom": -1.906, "energy_above_hull_meV_per_atom": 5, "cohesive_energy_eV_per_atom": 4.02, "band_gap_eV": 0.0, "states_at_fermi_level_per_eV_per_atom": 0.36, "unenhanced_sommerfeld_coefficient_mJ_per_K2_per_mol_of_atoms": 0.84, "density_g_per_cm3": 4.92, "volume_Å3_per_atom": 36.41, "magnetic_order": "none", "dimensions_of_bonding": 3, "is_polar": false, "nearest_neighbours_Å": {"Ba–As": 3.2, "Ba–Br": 3.31}, "neighbours": {"Ba1": "2 As at 3.30 Å and 4 Br at 3.34 Å [BaAs₂Br₄ octahedron]", "Ba2": "2 As at 3.20 Å and 4 Br (2 at 3.31 and 2 at 3.43 Å) [BaAs₂Br₄ octahedron, angles 87 to 95°]", "As": "6 Ba (4 at 3.20 and 2 at 3.30 Å)", "Br": "6 Ba (2 at 3.31, 2 at 3.34 and 2 at 3.43 Å)"}, "lowest_mixture_of_other_formulas": [{"formula": "Ba2AsBr", "space_group": "R-3m", "share_of_atoms": 0.667, "formation_energy_eV_per_atom": -1.892, "structure_is_from": "OQMD"}, {"formula": "BaBr2", "space_group": "Pnma", "share_of_atoms": 0.25, "formation_energy_eV_per_atom": -2.556, "structure_is_from": "the Materials Project"}, {"formula": "Ba", "share_of_atoms": 0.083}], "energy_above_that_mixture_meV_per_atom": -6}, "structure": {"cell": {"a": 4.721, "b": 6.598, "c": 14.028}, "sites": [["Ba", "2a", 0, 0, 0], ["Ba", "4i", 0, 0, 0.346], ["As", "2d", 0.5, 0, 0.5], ["Br", "4j", 0.5, 0, 0.1689]], "relaxed_in": "r²SCAN+rVV10", "before_relaxation": {"source": "a calculated one from the Alexandria database", "space_group": "Immm", "cell": {"a": 4.772, "b": 6.689, "c": 14.383}, "sites": [["Ba", "2a", 0, 0, 0], ["Ba", "4i", 0, 0, 0.3492], ["As", "2d", 0.5, 0, 0.5], ["Br", "4j", 0.5, 0, 0.1691]]}}, "notes_on_the_results": {"notes": ["Through its 2 As and 4 Br, each Ba shares edges with 12 Ba, and corners with 6 Ba (Ba–As/Br–Ba 173 to 180°).", "The crystal lies 5 meV per atom above another structure of this formula, one built by analogy with a form of Ba₃AsI₂, in space group C2/m. That structure has a formation energy of −1.912 eV per atom and 36.7 Å³ per atom, and is listed with 12 atoms in its primitive cell. On its own mesh of k-points, that structure's gap is zero in r²SCAN+rVV10.", "The relaxed crystal is itself among the listed phases, one from Alexandria.", "No moments survive from a start with parallel spins. The first, coarse run had moments, which died in the relaxation."], "on_the_method": {"known_error": "On compounds with a large volume per atom in our tests, it missed measured formation enthalpies by 0.06 eV per atom and volumes by 1.7% on average. Its competing phases and elements may have used any of our builds. Put on one zero, their energies agreed within 0.13 meV per atom in nine of ten, but about one magnetic run in fifty ended in another state."}}, "run_times": {"relaxation_and_ground_state": ["The learned potential PET-MAD, first guess at the structure, which DFT may not use (6 atoms): 16 s on 4 vCPUs (Intel Xeon).", "r²SCAN+rVV10 single point, 3 runs (6 atoms): from 10 s (144 k-points, light settings) to 22 s (144 k-points, spin-polarised, light settings) on 4 vCPUs (Intel Xeon), summing to 44 s.", "r²SCAN+rVV10 relaxation, 2 runs (6 atoms): 16 s (200 k-points, spin-polarised, 7 steps) and 16 s (432 k-points, 4 steps) on 16 vCPUs (Intel Xeon).", "r²SCAN+rVV10 single point with band energies (6 atoms, 192 k-points, bands at 175 k-points): 9 s on 16 vCPUs (Intel Xeon).", "Together these used 15 vCPU-minutes."]}}